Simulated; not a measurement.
{"formula": "W2MoCoB3", "space_group": "Cmcm", "property": "orbital make-up of the electronic states", "method": {"name": "r²SCAN, with Löwdin's projections of the states", "program": "our DFT code", "known_error": "In our tests on 61 crystals, our DFT code and VASP agreed within 0.05 eV on a centre and 1 point on a share nine times in ten, but another choice of orbitals often changes a share by 10 to 60% of itself, and typically moves a centre by 0.1 eV, or by 0.3 for an early metal's d and 0.7 for a metal's p."}, "notes": ["Our DFT code projects the states on free atoms' orbitals, made orthogonal by Löwdin's method, and our own script averages over energy, so counts and shares are approximate.", "A shell's centre is the mean energy of the middle 80% of its filled states, over all its element's atoms, and its marks are the means around their 10% and 90% points. Its count includes its share of the bonds, so a formally empty shell has one too.", "Energies are from the Fermi level, and states are counted down to −12 eV, or −17 for W 5d, Mo 4d and B 2p. A shell may have gaps between its marks, so its centre is a mean and needn't be a level. Weight in a distant band can pull a mark far out, and the centre too.", "Densities of states are of both spins, and are converged to about 5%, except beside narrow peaks and in dips. Those at the Fermi level are averaged over about 0.1 eV, so beside a steep edge they take in its tail.", "The rest of the states lies in shells that aren't named, such as most elements' outer s, or in no orbital, as between the atoms. Most metals' empty p shells aren't projected on, so their neighbours' counts and shares take in part of that weight.", "These states are calculated without spin–orbit coupling, which would split W 5d.", "The remaining notes are on the crystal's structure and ground state.", "r²SCAN puts the magnetic metals Cr, Fe and Co too low in energy beside many of their compounds, so one that has been made can seem unstable, most of all where that element is among its competing phases."], "values": {"filled_shells": {"W 5d": {"electrons_per_atom": 4.9, "centre_eV": -3.95, "lower_mark_eV": -7.8, "upper_mark_eV": -1.0}, "Mo 4d": {"electrons_per_atom": 5.2, "centre_eV": -3.87, "lower_mark_eV": -8.0, "upper_mark_eV": -1.0}, "Co 3d": {"electrons_per_atom": 7.9, "centre_eV": -2.44, "lower_mark_eV": -5.1, "upper_mark_eV": -0.6}, "B 2p": {"electrons_per_atom": 2.6, "centre_eV": -5.32, "lower_mark_eV": -9.2, "upper_mark_eV": -2.5}}, "states_at_the_fermi_level_per_eV_per_atom": 0.42, "mean_states_per_eV_per_atom_in_ranges_from_the_fermi_level": {"−1.5 to 0 eV": 0.53, "−0.3 to 0 eV": 0.51, "0 to 0.3 eV": 0.34, "0 to 1.5 eV": 0.44}, "shares_at_the_fermi_level_percent": {"W 5d": 38, "Co 3d": 32, "Mo 4d": 17, "B 2p": 10, "the rest": 4}, "states_at_the_fermi_level_per_eV_per_atom_of_its_element": {"W 5d": 0.55, "Mo 4d": 0.5, "Co 3d": 0.92, "B 2p": 0.095}}, "structure": {"cell": {"a": 3.162, "b": 8.409, "c": 10.732}, "sites": [["W", "8f", 0, 0.2884, 0.1062], ["Mo", "4c", 0, 0.001, 0.25], ["Co", "4a", 0, 0, 0], ["B", "4c", 0, 0.7079, 0.25], ["B", "8f", 0, 0.4148, 0.6022]], "relaxed_in": "r²SCAN", "starting_structure": "a calculated one, made by putting other elements into a structure from the Materials Project or the Crystallography Open Database and relaxing it with the learned potential PET-OMat"}, "ground_state": {"method": "r²SCAN", "program": "our DFT code", "energy_above_hull_meV_per_atom": 3, "magnetic_order": "none"}, "notes_on_the_results": {"notes": ["Within 1.5 eV of the Fermi level the density of states, per eV and atom and averaged over about 0.1 eV, is highest (0.84) at −1.35 eV. It stays above half of that from −1.88 to −0.63 eV, which reaches beyond those 1.5 eV. Within 1.5 eV of the Fermi level it is lowest (0.31) at +0.35 eV."]}, "run_times": {"this_property": ["Our DFT code, r²SCAN single point with density of states (14 atoms, 576 k-points, 2,904-point k-mesh for the density of states): 38 s on 16 vCPUs (AMD EPYC)."]}}